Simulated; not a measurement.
{"formula": "Zn2In3Ga4", "space_group": "C2/m", "property": "relaxed structure and formation energy", "method": {"name": "r²SCAN", "program": "dft", "known_error": "On alloys and other crystals with few anions or none in our tests, it missed measured formation enthalpies by 0.05 eV per atom and volumes by 1.5% on average. Its competing phases and elements may have used any of our builds. Put on one zero, their energies agreed within 0.13 meV per atom in nine of ten, but about one magnetic run in fifty ended in another state."}, "notes": ["A learned potential took the relaxation's first steps, and DFT finished it. No distortion of lower symmetry was looked for, except any that an order of spins or orbitals brings, so the crystal may be unstable against one.", "The hull is built from a list of measured and predicted phases of these elements, in the same method. Most of those were relaxed by a learned potential and then loosely by DFT, which in a few left the potential's cell as it was.", "The states at the Fermi level are averaged over about 0.1 eV.", "A label such as In1 counts that element's sites, in the structure's order.", "The formation energy is relative to hcp Zn, tetragonal In and α-Ga.", "Our list of phases has no other structure of this formula, so none was compared."], "values": {"formation_energy_eV_per_atom": 0.077, "energy_above_hull_meV_per_atom": 83, "cohesive_energy_eV_per_atom": 2.31, "band_gap_eV": 0.0, "states_at_fermi_level_per_eV_per_atom": 0.37, "unenhanced_sommerfeld_coefficient_mJ_per_K2_per_mol_of_atoms": 0.86, "density_g_per_cm3": 6.75, "volume_Å3_per_atom": 20.6, "magnetic_order": "none", "dimensions_of_bonding": 3, "is_polar": false, "nearest_neighbours_Å": {"Zn–Ga": 2.58, "Zn–In": 2.83, "In–Ga": 2.9}, "neighbours": {"Zn": "3 Ga (1 at 2.58 and 2 at 2.62 Å) and 5 In (1 at 2.83, 2 at 2.93 and 2 at 3.05 Å)", "In1": "8 Ga (2 at 2.90, 2 at 3.21 and 4 at 3.42 Å) and 4 Zn at 2.93 Å", "In2": "3 Zn (1 at 2.83 and 2 at 3.05 Å), 6 Ga (2 at 3.01, 2 at 3.02 and 2 at 3.36 Å) and 2 In at 3.48 Å", "Ga1": "2 Zn at 2.62 Å, 2 Ga at 2.62 and 2.76 Å and 5 In (1 at 2.90, 2 at 3.01 and 2 at 3.36 Å)", "Ga2": "1 Zn at 2.58 Å, 3 Ga (2 at 2.62 and 1 at 2.76 Å) and 5 In (2 at 3.02, 1 at 3.21 and 2 at 3.42 Å)"}, "lowest_mixture_of_other_formulas": [{"formula": "ZnIn2", "space_group": "Fm-3m", "share_of_atoms": 0.5, "formation_energy_eV_per_atom": -0.011, "structure_is_from": "Alexandria"}, {"formula": "Ga", "share_of_atoms": 0.444}, {"formula": "Zn", "share_of_atoms": 0.056}], "energy_above_that_mixture_meV_per_atom": 83}, "structure": {"cell": {"a": 11.468, "b": 4.102, "c": 8.413, "beta": 110.43}, "sites": [["Zn", "4i", 0.3995, 0, 0.7388], ["In", "2a", 0, 0, 0], ["In", "4i", 0.3096, 0, 0.3798], ["Ga", "4i", 0.0104, 0, 0.66], ["Ga", "4i", 0.2462, 0, 0.9012]], "relaxed_in": "r²SCAN", "before_relaxation": {"source": "a calculated one from the Alexandria database", "space_group": "C2/m", "cell": {"a": 11.359, "b": 4.229, "c": 8.583, "beta": 109.59}, "sites": [["Zn", "4i", 0.406, 0, 0.7387], ["In", "2a", 0, 0, 0], ["In", "4i", 0.3061, 0, 0.3752], ["Ga", "4i", 0.0116, 0, 0.6594], ["Ga", "4i", 0.2506, 0, 0.9071]]}}, "notes_on_the_results": {"notes": ["No moments survive from a start with parallel spins."]}, "run_times": {"relaxation_and_ground_state": ["The learned potential PET-MAD, first guess at the structure, which DFT may not use (9 atoms): 12 s on 4 vCPUs (AMD EPYC).", "r²SCAN single point, 2 runs (9 atoms): 13 s (200 k-points, light settings) and 17 s (60 k-points, spin-polarised) on 4 vCPUs (AMD EPYC).", "r²SCAN single point, 2 runs (9 atoms): 7 s (200 k-points, spin-polarised, light settings) and 11 s (480 k-points) on 16 vCPUs (AMD EPYC).", "r²SCAN relaxation, 2 runs (9 atoms): 24 s (240 k-points, 7 steps) and 34 s (480 k-points, 10 steps) on 16 vCPUs (AMD EPYC).", "r²SCAN single point with band energies (9 atoms, 240 k-points, bands at 314 k-points): 20 s on 16 vCPUs (AMD EPYC).", "Together these used 28 vCPU-minutes."]}}